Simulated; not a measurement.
{"formula": "K2Na2US4", "space_group": "C2/m", "property": "refractive index and optical absorption", "method": {"name": "r²SCAN+rVV10 by independent particles, moved to HSE06's gap, without excitons, local fields, phonons or spin–orbit coupling", "program": "dft", "known_error": "We have no test on magnets, and in our tests on 54 other crystals with direct gaps over 1.2 eV, it missed the refractive index measured below the gap by 3% on average."}, "notes": ["Spin–orbit coupling, which is left out, splits a partly filled f shell, and may change the gap and this spectrum markedly.", "The onsets share the error of HSE06's gap. We have no test on such magnets, and in our tests on four magnetic dioxides of actinides HSE06 missed the measured gap by 0.3 eV on average.", "The remaining notes are on the crystal's structure and ground state.", "A partly filled 5f shell has several states in r²SCAN, and a calculation can end in one that is up to 0.1 eV per atom above the lowest, with another gap and another ranking of the magnetic orders.", "The ground state's moments on uranium are the spins alone, without the orbital moments that spin–orbit coupling brings. The real moments on uranium, and their order, may be quite different, or they may vanish.", "r²SCAN puts the filled 5f levels of uranium too high and the empty ones too low, so the real gap may be much wider than r²SCAN's.", "With spin–orbit coupling a gap in r²SCAN+rVV10 is usually too narrow, so it needn't be nearer the real one than the gap without.", "r²SCAN+rVV10 can choose the wrong magnetic order, or give one to a crystal that really has none."], "caution": "Some of these results are doubtful; see the notes after them.", "values": {"refractive_index_at_long_wavelengths": 1.89, "electronic_permittivity": 3.58, "refractive_index_at_589_nm": 1.96, "refractive_index_at_589_nm_by_polarisation": {"at 25° from a": 1.88, "at 20° from b": 1.99, "at 64° from c": 2.0}, "birefringence_at_long_wavelengths": 0.1, "birefringence_at_589_nm": 0.117, "abbe_number": 19, "onset_of_direct_absorption_at_1_per_μm_eV": 3.09, "onset_above_band_gap_eV": 0.22, "onset_of_direct_absorption_at_10_per_μm_eV": 3.89, "direct_absorption_at_589_nm_per_μm": 0, "efficiency_of_an_ideal_solar_cell_0.5_μm_thick_by_direct_absorption_percent": 2.1}, "structure": {"cell": {"a": 14.652, "b": 4.244, "c": 10.409, "beta": 127.19}, "sites": [["K", "4i", 0.1774, 0, 0.7954], ["Na", "4i", 0.3523, 0, 0.6188], ["U", "2a", 0, 0, 0], ["S", "4i", 0.2094, 0, 0.2859], ["S", "4i", 0.4331, 0, 0.102]], "relaxed_in": "r²SCAN+rVV10", "starting_structure": "a calculated one from the Alexandria database"}, "ground_state": {"method": "r²SCAN+rVV10", "program": "dft", "energy_above_hull_meV_per_atom": 56, "magnetic_order": "antiferromagnetic"}, "notes_on_the_results": {"notes": ["Every transition is moved up by 1.89 eV, which makes the least direct gap 2.93 eV, as in HSE06. The band gap in HSE06 is 2.87 eV, and without phonons nothing is absorbed between the two.", "The transition across r²SCAN+rVV10's least direct gap is forbidden or nearly so: its Kane energy 2|p|²/m is under 0.01 eV. The first transition at that point whose mean Kane energy is 1 eV or more lies 2.90 eV higher.", "Some polarisation reaches 1 per μm at 2.96 eV, but from 3.20 to 3.70 eV none does, and only at 3.82 eV do they all. The first polarisation lies at 29° from c and the last at 50° from c, 73° apart. In between, the strongest absorption falls back to 0.00 per μm, at 3.47 eV.", "Up to 10 eV, the mean ε₂, smoothed by 0.1 eV, has 5 peaks, of which the lowest in energy and the most prominent are 1.1 at 4.0 eV, 4.3 at 6.0 eV, 4.2 at 7.2 eV and 3.5 at 8.8 eV.", "Sunlight (AM1.5G) offers 2.6 mA/cm² above the band gap of 2.87 eV, of which a film 500 nm thick on a mirror, with no reflection at its front, absorbs 0.9 by direct transitions. With only the radiative loss of a perfect absorber with that gap, a film's efficiency would be 2.1%. That is as uncertain as the absorption near the edge.", "The shift exceeds the gap that it corrects, so the strength of the absorption near the edge is uncertain. Where that absorption is strong, the index is uncertain too, even at long wavelengths. In a magnet one shift for all transitions is crude, and those within an ion's own shell, which colour many such crystals, are missing. Its magnetic order, with its orbitals, has less symmetry than the given structure, and so adds to any difference between polarisations. Domains, or warmth, would average that part out. With uranium, spin–orbit coupling could lower the edge by anything from almost nothing to about 1.2 eV, and no value from this spectrum is corrected for that. If p, d or f levels of uranium form a band edge, spin–orbit coupling mixes them, which can brighten a weak or forbidden transition, though not one that parity forbids, and can shrink the spread between polarisations. r²SCAN+rVV10 misplaces the f levels of uranium, so the transitions from or to them are unreliable.", "A weaker band lies below the main absorption, and the onset at 1 per μm may be either's."]}, "run_times": {"this_property": ["HSE06 single point with band energies, 2 runs (18 atoms, 18 k-points, bands at 6 k-points, spin-polarised): 12 to 17 min each on 32 vCPUs (Intel Xeon).", "PBEsol+U single point, 2 runs (18 atoms, 8 k-points, spin-polarised): 16 s to 3.1 min each on 4 vCPUs (Intel Xeon).", "PBEsol+U search for the lowest filling of the orbitals (18 atoms, 8 k-points, spin-polarised, light settings): 4.2 min on 4 vCPUs (Intel Xeon).", "r²SCAN+rVV10 single point with independent-particle optics, 2 runs (18 atoms, 96 k-points, spin-polarised): 17 min (1 k-point for the optics, 53 empty bands) and 49 min (116 empty bands, k·p interpolation between the k-points) on 16 vCPUs (Intel Xeon).", "Together these used 34 vCPU-hours."]}}